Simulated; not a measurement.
{"formula": "Sc", "space_group": "P6_3/mmc", "property": "relaxed structure and ground state", "method": {"name": "BEEF-vdW", "program": "VASP 6.6.1", "in_general": "The crystal is relaxed with density functional theory in VASP, a plane-wave PAW code, using BEEF-vdW, a nonlocal van der Waals functional that was trained on molecules, solids and surfaces, with spin. DFT starts from a learned potential's guess (PET-MAD or PET-OMat) where that lies near the starting structure, and from the starting structure too where the guess goes far. A few collinear magnetic orders are tried wherever a moment survives, and the relaxation keeps the starting symmetry unless such an order lowers it. All this is at 0 K, for perfectly ordered crystals, without zero-point energy, spin–orbit coupling or a Hubbard U. VASP gives the energies, forces and stresses, and our own optimiser moves the atoms and the cell, with the stress corrected for the finite cutoff."}, "caution": "Some of these results are doubtful; see the notes after them.", "values": {"volume_Å3_per_atom": 24.62, "density_g_per_cm3": 3.03, "formation_energy_eV_per_atom": 0.0, "band_gap_eV": 0.0, "magnetic_order": "ferromagnetic", "net_spin_moment_μB_per_formula_unit": 0.48, "largest_atomic_spin_moment_μB": 0.31}, "structure": {"cell": {"a": 3.298, "c": 5.226}, "sites": [["Sc", "2c", "1/3", "2/3", 0.25]], "relaxed_in": "BEEF-vdW", "starting_structure": "a measured one from the Crystallography Open Database", "before_relaxation": {"space_group": "P6_3/mmc", "cell": {"a": 3.309, "c": 5.268}, "sites": [["Sc", "2c", "1/3", "2/3", 0.25]]}}, "measured": ["Measured at an unlisted temperature: a = 3.309 Å and c = 5.268 Å (Saw et al., Physical Review B, 1983; COD 9011704). The relaxed volume is 1.5% smaller."], "notes_on_the_results": {"notes": ["Relaxed Sc: space group P6_3/mmc, 2 atoms in the primitive cell, 24.62 Å³ per atom, 3.03 g/cm³", "Neighbours: Sc has 12 Sc (6 at 3.23 and 6 at 3.30 Å) [anticuboctahedron].", "Formation energy: 0.000 eV per atom, from hcp Sc (space group P6_3/mmc, ferromagnetic in BEEF-vdW, unlike the real metal).", "Magnetism: undecided, since the lowest states are too close to rank with confidence. One has no moments, and the results here are for another, which is ferromagnetic, with a net moment of 0.48 μB per formula unit (μ₀M = 0.227 T). The moments within atomic spheres, whose radii are about 0.4 of each atom's shortest bond and so grow with it, are Sc 0.31 μB. DFT often gives a metal weak moments that the real one lacks, so these may not be real.", "This is the lowest state found from seven collinear starts. On the structure relaxed from parallel spins, rougher runs with fewer k-points give the states these energies in meV per Sc: parallel, 0; no moments, +3.8. With each relaxed and with the full k-points, the best other state lies 1.8 meV per Sc higher.", "Band gap (BEEF-vdW): none, so it is a metal. The density of states at the Fermi level, averaged over about 0.1 eV, is 1.59 per eV per atom. Its spin polarisation is 19%, in favour of the minority spin."]}, "run_times": {"this_calculation": ["VASP, BEEF-vdW single point, 8 runs (light settings): from 11 s (2 atoms, 144 k-points, spin-polarised) to 2.2 min (4 atoms, 576 k-points, spin-polarised) on 16 vCPUs, summing to 8.4 min.", "The learned potential PET-OMat, finite-difference Hessian to precondition DFT's relaxation, 4 runs (2 atoms): 7 to 9 s each on 4 vCPUs (AMD EPYC), summing to 32 s.", "VASP, BEEF-vdW relaxation, 4 runs (2 atoms): from 67 s (1,152 k-points, spin-polarised, 4 steps) to 4.5 min (2,560 k-points, spin-polarised, 3 steps) on 16 vCPUs, summing to 8.1 min.", "VASP, BEEF-vdW single point with band energies (2 atoms, 2,560 k-points, bands at 188 k-points, spin-polarised): 2.5 min on 16 vCPUs (Intel Xeon).", "Together these used 5.1 vCPU-hours."]}}